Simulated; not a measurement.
{"formula": "KLiPaCl6", "space_group": "P-31c", "property": "effective masses", "method": {"name": "r²SCAN+rVV10 without spin–orbit coupling or phonons, as the bare bands' conductivity masses, averaged over each edge's carriers at 300 K", "program": "The DFT code and BoltzTraP2 26.3.1"}, "notes": ["A carrier's mass is the harmonic mean over directions.", "The distance to the next band is the least at one k-point, among the states within 0.1 eV of the edge.", "A density-of-states mass is that of one band with both spins which would hold as many carriers.", "Spin–orbit coupling splits a degenerate valence top, and can make the holes' density-of-states mass lighter.", "The moments are held in their order, which a real crystal may have lost at 300 K. Another order, even of nearly the same energy, can halve or double a heavy mass.", "Values are capped at 50 mₑ. A heavier mass is only rough, and the interpolation's noise can make it far too light.", "In reality an actinide's 5f bands are much changed by spin–orbit coupling and by correlation, which are left out, so the figures for any edge that is made of them are only a rough guide.", "Coordinates of k are in the reciprocal axes of the conventional cell.", "The remaining notes are on the crystal's structure and ground state.", "Few compounds of Pa have been made, so a missing competing phase is likelier than usual.", "A partly filled 5f shell has several states in r²SCAN, and a calculation can end in one that is up to 0.1 eV per atom above the lowest, with another gap and another ranking of the magnetic orders.", "r²SCAN puts the filled 5f levels of protactinium too high and the empty ones too low, so the real gap may be much wider than r²SCAN's, as it was by 1.5 to 2 eV in our tests of three dioxides.", "With spin–orbit coupling a gap in r²SCAN+rVV10 is usually too narrow, so it needn't be nearer the real one than the gap without.", "r²SCAN+rVV10 can choose the wrong magnetic order, or give one to a crystal that really has none."], "caution": "Some of these results are doubtful; see the notes after them.", "structure": {"cell": {"a": 6.745, "c": 13.331}, "sites": [["K", "2b", 0, 0, 0], ["Li", "2c", "1/3", "2/3", 0.25], ["Pa", "2d", "2/3", "1/3", 0.25], ["Cl", "12i", 0.0083, 0.3702, 0.1378]], "relaxed_in": "r²SCAN+rVV10", "starting_structure": "a calculated one from the Alexandria database"}, "values": {"electron_mass_mₑ": "over 50", "electron_masses_by_direction_mₑ": {"in the ab plane": "over 50", "along c": "over 50"}, "electron_density_of_states_mass_mₑ": 30, "effective_density_of_conduction_states_at_300_K_per_cm3": 4e+21, "conduction_bottom_at": "near k = (0.5, −0.22, 0.08)", "distance_to_the_next_conduction_band_of_its_spin_eV": 0.0, "distance_to_the_conduction_bottom_of_the_other_spin_eV": 0.33, "hole_mass_mₑ": "over 50", "hole_masses_by_direction_mₑ": {"in the ab plane": "over 50", "along c": "over 50"}, "hole_density_of_states_mass_mₑ": 28, "effective_density_of_valence_states_at_300_K_per_cm3": 3.6e+21, "valence_top_at": "M", "distance_to_the_next_valence_band_of_its_spin_eV": 0.0, "distance_to_the_valence_top_of_the_other_spin_eV": "over 3"}, "ground_state": {"method": "r²SCAN+rVV10", "program": "dft", "energy_above_hull_meV_per_atom": 10, "magnetic_order": "ferromagnetic", "kind_of_order_is_decided_in_this_method": false}, "notes_on_the_results": {"notes": ["Electrons, whose edge lies at a point near k = (0.5, −0.22, 0.08): 86 mₑ in the ab plane and 390 along c, with a harmonic mean of 120. Their density-of-states mass, that of one band with both spins which would hold as many carriers as all their valleys do, is 29.6 mₑ. At the edge's own wavevector, the next band of its spin lies 0.01 eV higher. Among the states within 0.1 eV of the edge, that vertical distance falls to zero. The other spin's edge lies about 0.33 eV higher.", "The valence band comes within 0.02 eV of its top at a point near k = (0.5, −0.22, 0.08) too.", "Holes, whose edge lies at M: 12000 mₑ in the ab plane and 9600 along c, with a harmonic mean of 11000. Their band comes within 0.02 eV of that edge at a point near k = (0.5, −0.22, 0.08), where the gap counts as direct. Their density-of-states mass, that of one band with both spins which would hold as many carriers as all their valleys do, is 27.6 mₑ. Two bands of one spin meet at the edge, to within 5 meV. The other spin's edge lies about 3.21 eV lower.", "HSE06 puts the conduction bottom at M, so the electrons' masses may differ from these.", "The gap of these bands, 1.35 eV, is well under HSE06's, 3.47, so their edges may be other states than the real ones, or have other shapes.", "The interpolation failed our checks on a uniform k-mesh of 144 points, so these masses are from one of 324, with any finer points near the band edges.", "A check of the slopes at some points suggests that the interpolation makes the holes about 14% too heavy.", "The remaining notes are on the crystal's structure and ground state.", "The ground state's moments on protactinium are the spins alone, without the orbital moments that spin–orbit coupling brings. The real moments on protactinium, and their order, may be quite different, or they may vanish.", "The magnetic order is undecided, since the lowest states are too close to rank with confidence."], "on_the_method": {"known_error": "We have no test on magnets or on bands as narrow as its electrons' and holes', whose masses depend strongly on the functional, and whose real carriers often hop as small polarons."}}, "run_times": {"this_property": ["r²SCAN+rVV10 single point with band energies, 10 runs (18 atoms, 75 k-points, spin-polarised): from 8 s (bands at 2 k-points) to 2.0 min (bands at 320 k-points) on 16 vCPUs (Intel Xeon), summing to 8.8 min.", "BoltzTraP2, band interpolation and Boltzmann transport, 2 runs (18 atoms, 20 bands): 4 s (56 irreducible k-points) and 5 s (24 irreducible k-points) on 4 vCPUs (AMD EPYC).", "Together these used 2.4 vCPU-hours."]}}